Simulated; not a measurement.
{"formula": "Cs2Cd3Te4", "space_group": "Ibam", "property": "orbital make-up of the electronic states", "method": {"name": "r²SCAN+rVV10, with Löwdin's projections of the states", "program": "our DFT code", "known_error": "In our tests on 61 crystals, our DFT code and VASP agreed within 0.05 eV on a centre and 1 point on a share nine times in ten, but another choice of orbitals often changes a share by 10 to 60% of itself, and typically moves a centre by 0.1 eV, or by 0.3 for an early metal's d and 0.7 for a metal's p."}, "notes": ["Our DFT code projects the states on free atoms' orbitals, made orthogonal by Löwdin's method, and our own script averages over energy, so counts and shares are approximate.", "A shell's centre is the mean energy of the middle 80% of its filled states, over all its element's atoms, and its marks are the means around their 10% and 90% points. Its count includes its share of the bonds, so a formally empty shell has one too.", "In our tests against measurement (in arXiv:1505.05245 and arXiv:2007.11150), r²SCAN put the d states of Zn and Cd 1.6 to 3.2 eV too high.", "Energies are from the valence-band top, and states are counted down to −17 eV. A shell may have gaps between its marks, so its centre is a mean and needn't be a level. Weight in a distant band can pull a mark far out, and the centre too.", "The shares of the highest filled and the lowest empty state are means over any states that are degenerate with them. Those within 0.3 eV can differ, since a flatter band nearby can outweigh that state.", "The empty d shell of Cs isn't projected on, so the other atoms' shares take in part of that weight.", "These states are calculated without spin–orbit coupling, which would split Cs 5p and Te 5p.", "The remaining notes are on the crystal's structure and ground state.", "The gap in r²SCAN+rVV10 is typically 20 to 30% too narrow, by our tests.", "With spin–orbit coupling a gap in r²SCAN+rVV10 is usually too narrow, so it needn't be nearer the real one than the gap without."], "caution": "Some of these results are doubtful; see the notes after them.", "values": {"filled_shells": {"Cs 5p": {"electrons_per_atom": 6.0, "centre_eV": -8.53, "lower_mark_eV": -8.7, "upper_mark_eV": -8.2}, "Cd 4d": {"electrons_per_atom": 10.0, "centre_eV": -8.2, "lower_mark_eV": -8.6, "upper_mark_eV": -7.9}, "Te 5s": {"electrons_per_atom": 1.9, "centre_eV": -10.31, "lower_mark_eV": -10.8, "upper_mark_eV": -7.0}, "Te 5p": {"electrons_per_atom": 5.1, "centre_eV": -1.54, "lower_mark_eV": -3.8, "upper_mark_eV": -0.4}}, "shares_within_0.3_eV_of_the_valence_band_top_percent": {"Te 5p": 95, "Cd 4d": 3, "the rest": 2}, "shares_within_0.3_eV_of_the_conduction_band_bottom_percent": {"Te 5p": 21, "Te 5s": 6, "the rest": 73}, "shares_of_the_highest_filled_state_percent": {"Te 5p": 95, "Cd 4d": 3, "the rest": 2}, "shares_of_the_lowest_empty_state_percent": {"Te 5s": 26, "Te 5p": 12, "the rest": 61}}, "structure": {"cell": {"a": 6.716, "b": 13.124, "c": 15.493}, "sites": [["Cs", "8j", 0.2309, 0.3779, 0], ["Cd", "4a", 0, 0, 0.25], ["Cd", "8g", 0, 0.2719, 0.25], ["Te", "16k", 0.2267, 0.8699, 0.3595]], "relaxed_in": "r²SCAN+rVV10", "starting_structure": "a measured one from the Crystallography Open Database"}, "ground_state": {"method": "r²SCAN+rVV10", "program": "our DFT code", "energy_above_hull_meV_per_atom": 0, "magnetic_order": "none"}, "notes_on_the_results": {"notes": ["The highest energy at which Cs 5p holds most of the states is −8.39 eV, with no empty range between that and the next filled states.", "The rest of the states lies in shells that aren't named, such as most elements' outer s, or in no orbital, as between the atoms. At the conduction-band bottom it is so large that the named shells are a poor description. Most metals' empty p shells aren't projected on, so their neighbours' counts and shares take in part of that weight.", "The remaining notes are on the crystal's structure and ground state.", "The ground state's band edges weren't searched for again with spin–orbit coupling, so its gap with that may be too wide."]}, "run_times": {"this_property": ["Our DFT code, r²SCAN+rVV10 single point with density of states (18 atoms, 5×5×5 k-mesh, 10×10×10 k-mesh for the density of states): 2.3 min on 16 vCPUs (AMD EPYC)."]}}